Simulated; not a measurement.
{"formula": "BiRuSe", "space_group": "P2_1/c", "property": "point defect", "of": {"defect": "Cl on Se's site"}, "method": {"name": "r²SCAN supercell at one k-point, searched from several starting structures in PBEsol, corrected for its size, and set against HSE06's band edges", "program": "VASP 6.6.1, with our DFT code for the band edges and the permittivity, and pydefect 0.10.1 for the correction"}, "notes": ["Charges from +1 to −1 were calculated, in a supercell of 48 atoms whose images lie 9.7 Å apart. There, at one mean-value k-point, away from Γ, VASP relaxed ten defect structures with PBEsol, and then, with r²SCAN, the best at each charge that the defect held. A relaxation stops, often at its first step in the second functional, once it is predicted to gain under 4 meV more in the first or 8 meV in the second, and that gain is counted. One that runs out of steps may have up to 50 meV left. The size correction (after Kumagai and Oba) uses a static permittivity of 35 to 39 by axis.", "Cl₂ is taken as no richer than at 1000 K and 1 bar, and all else is at 0 K.", "Only the nearest neighbours are listed, so longer bonds may be left out.", "The remaining notes are on the crystal's structure and ground state.", "Without spin–orbit coupling, the gap in r²SCAN of a compound of Pb, Bi or Po can be far wider than the real one, as it is in PbTe and Bi₂Te₃."], "caution": "Some of these results are doubtful; see the notes after them.", "values": {"host_band_gap_eV": 0.94, "stable_charges": [1, 0], "further_charges_may_be_stable": true, "transition_levels": [{"charges": "+1/0", "above_valence_band_eV": 0.94, "below_conduction_band_eV": 0.01, "kind": "shallow donor"}], "formation_energy_with_fermi_level_at_valence_band_top_eV": {"+1": 0.89, "0": 1.83}, "formation_energy_with_fermi_level_in_mid_gap_eV": 1.36, "growth_for_these_energies": {"favours_the_defect": "most", "chemical_potentials_from_elements_at_0_K_eV": {"Cl": -1.52, "Se": -0.85}, "in_equilibrium_with": ["elemental Ru", "solid BiCl₃ from our own calculations", "solid RuBi₄Cl₂ (structure by analogy)"]}}, "structure": {"cell": {"a": 6.55, "b": 6.444, "c": 6.568, "beta": 113.34}, "sites": [["Bi", "4e", 0.145, 0.1375, 0.3749], ["Ru", "4e", 0.2966, 0.5123, 0.3024], ["Se", "4e", 0.3524, 0.6356, 0.6761]], "relaxed_in": "r²SCAN", "starting_structure": "a calculated one, made by putting other elements into a structure from the Materials Project or the Crystallography Open Database and relaxing it with the learned potential PET-OMat"}, "ground_state": {"method": "r²SCAN", "program": "our DFT code", "energy_above_hull_meV_per_atom": 0, "magnetic_order": "none"}, "notes_on_the_results": {"notes": ["Aligned by the mean electrostatic potential, HSE06's valence-band top lies 0.33 eV below r²SCAN's, and its conduction-band bottom 0.13 eV above r²SCAN's, whose gap is 0.49 eV with the supercell's settings. These values leave out spin–orbit coupling, which narrows the ground state's gap by 0.05 eV. Unless it is said below, a deep level stays put while those edges move, so its depth changes by that edge's shift.", "The level (+1/0) is shallow: no deeper state of its electron was found by a search that began in PBEsol, and a hydrogen-like model with a calculated band mass of 0.59 free-electron masses binds it by under 0.01 eV.", "At a charge of +1, it has 3 Ru at 2.39 to 2.52 Å and 1 Bi at 2.99 Å, where Se had 3 Ru at 2.44 to 2.49 Å and 1 Bi at 2.84 Å.", "This method can miss carriers that trap themselves on low-spin Co in its oxides, so it may miss one on Ru here, and a shallow level may in truth be deep. At a charge of −1 the extra electrons spread widely from each of the search's usual starting structures that settled in PBEsol, whose conduction band lies too low. So four distorted starting structures were relaxed again at a k-point where that band lies 0.40 eV higher. None gave a settled structure with those electrons localised in the gap. A DX centre isn't ruled out."], "on_the_method": {"known_error": "Twenty donors' levels were 0.15 eV from measured ones on average, but the seven deeper than 0.1 eV were 0.4 off and the worst 1.4; formation energies were 0.5 eV off for Schottky and Frenkel pairs, nearly all in halides, and a like calculation of neutral oxygen vacancies was 0.8 eV off."}}, "run_times": {"this_property": ["Our DFT code, r²SCAN single point (12 atoms, 40 k-points): 11 s on 4 vCPUs (AMD EPYC).", "Our DFT code, HSE06 single point with band energies (12 atoms, 64 k-points, bands at 6 k-points): 3.3 min on 16 vCPUs (AMD EPYC).", "Our DFT code, HSE06 single point (12 atoms, 64 k-points): 2.4 min on 16 vCPUs (AMD EPYC).", "Our DFT code, r²SCAN single point with band energies (12 atoms, 80 k-points, bands at 4 k-points): 16 s on 4 vCPUs (AMD EPYC).", "Our DFT code, r²SCAN DFPT Γ-point phonons, permittivity and Born charges with their ground state (12 atoms, 150 k-points, further k-points of its own for the field's response): 4.4 min on 16 vCPUs (AMD EPYC).", "pydefect, finite-size charge corrections, 9 runs: 2 s each on 4 vCPUs (AMD EPYC), summing to 18 s.", "Its runs, timed or not, include those on the perfect crystal, and any on an element, but not those behind its hull of competing phases."]}}